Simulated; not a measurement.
{"material": "amorphous Zn₅₇In₂₉Mg₈Ga₆ oxide", "family": "amorphous oxide semiconductors", "design": {"base": "Zn", "second": "Ga", "second_percent": 6, "third": "In", "third_percent": 29, "fourth": "Mg", "fourth_percent": 8}, "nominal_atomic_percent": {"Ga": 2.76, "In": 13.33, "Mg": 3.68, "O": 54.02, "Zn": 26.21}, "method": "One cell of this glass, which learned potentials quenched from the melt and DFT then relaxed. One cell's values scatter about the glass's. Springs kept the hot anions from pairing. So fast a quench leaves more disorder than a real glass has, and the composition may really crystallise or unmix. VASP then calculated the cells in r²SCAN+rVV10 at one k-point, without spin. A cell counts as relaxed if no force is over 0.15 eV/Å. A learned potential proposes how the ions follow a strain or a field, and directions in which it slides are pinned. That can leave one cell's modulus a fifth too high. The moduli are Voigt's averages, an upper bound. Neighbours are counted within 1.32 times the cation's usual distance to its three nearest anions, and their means are over the cations. The mean bond length averages each kind of bond's median. The formation energy is from the elements' crystals and molecules, whose runs had their own cutoff and k-meshes, with no correction. The electrons' responses are plain r²SCAN's. The spectrum is of independent electrons on a finer mesh, with the empty bands raised by HSE06's shift. Tauc's line is fitted where α is 30,000 to 200,000 per cm, and no gap is given where it ends well below the cells' lowest transitions. The index is at 633 nm, from ε∞ in a finite field, with that spectrum's dispersion.", "check_against_measurements": {"summary": "Against measurements on dense films and bulk glasses of oxides and oxynitrides, this method's mean error, and its root-mean-square error in a change, were: density 1% low and 5% (45 cases); Young's modulus 18% low and 21% (29 cases); index 1% high and 3% (34 cases); dielectric constant κ 3% low and 37% (76 cases); Tauc gap 13% low and 23% (31 cases, and 1 with no value). Over amorphous materials of all sorts, they were 1% high and 2% for 50 bond lengths, and 1% high and 13% for 53 coordination numbers. No formation energy or thermal conductivity was compared.", "properties": {"density": {"bar": "met", "least_change_taken_as_resolved": "12%"}, "Young's modulus": {"bar": "missed, with an error in a change of 21% (23% among films), against a bar of 11% and 64% for predicting no change", "least_change_taken_as_resolved": "26%"}, "refractive index": {"bar": "missed, with an error in a change of 4.1% among films, against a bar of 3.5% and 19% for predicting no change", "least_change_taken_as_resolved": "7%"}, "dielectric constant κ": {"bar": "missed, with an error in a change of 37% (45% among films), against a bar of 15% and 90% for predicting no change", "least_change_taken_as_resolved": "57%"}, "mean bond length": {"bar": "missed, with an error in a change of 2.7% among films, against a bar of 2% and 22% for predicting no change", "least_change_taken_as_resolved": "4%"}, "mean coordination number": {"bar": "missed, with an error in a change of 13% (15% among films), against a bar of 10% and 69% for predicting no change", "least_change_taken_as_resolved": "17%"}}}, "atoms_in_the_cell": {"Ga": 3, "In": 13, "Mg": 3, "O": 53, "Zn": 26}, "density_g_per_cm3": 5.749, "youngs_modulus_gpa": 101.547, "mean_coordination": 4.622, "mean_bond_length_angstrom": 2.035, "formation_energy_ev_per_atom": -1.709, "bulk_modulus_gpa": 106.927, "shear_modulus_gpa": 37.842, "failures": [], "structure_from_the_learned_potential": {"cubic_cell_side_angstrom": 10.801, "positions_angstrom": {"Ga": [[5.951, 9.527, 10.497], [0.335, 3.171, 3.385], [9.489, 9.746, 7.689]], "In": [[1.074, 5.718, 1.671], [1.923, 9.105, 6.36], [4.635, 10.067, 7.277], [3.903, 4.202, 9.875], [7.037, 7.047, 6.935], [7.002, 2.992, 10.709], [7.14, 1.294, 8.022], [4.496, 5.929, 1.882], [5.92, 0.208, 2.405], [0.175, 8.664, 10.393], [1.56, 6.305, 4.742], [10.605, 1.174, 5.718], [7.467, 9.826, 5.047]], "Mg": [[1.444, 1.042, 8.509], [4.943, 7.912, 4.701], [6.934, 8.079, 2.5]], "O": [[10.771, 10.376, 4.441], [6.081, 10.337, 8.86], [3.356, 0.524, 8.534], [8.034, 6.945, 1.215], [0.382, 7.333, 3.121], [3.703, 2.514, 0.465], [6.48, 2.279, 1.75], [5.519, 4.955, 0.306], [6.061, 8.824, 6.231], [2.947, 7.861, 4.654], [4.673, 10.613, 0.622], [7.395, 6.271, 8.804], [2.133, 10.273, 2.579], [5.508, 1.293, 6.646], [7.16, 9.714, 1.069], [1.628, 2.216, 4.72], [8.461, 8.438, 3.78], [3.462, 8.26, 7.574], [7.23, 0.785, 4.055], [10.768, 5.206, 8.083], [1.458, 4.671, 3.504], [5.577, 2.609, 9.213], [8.551, 0.22, 6.681], [9.153, 1.254, 1.813], [2.498, 4.973, 6.073], [8.225, 1.373, 9.844], [5.765, 9.303, 3.555], [6.914, 3.503, 4.519], [0.521, 7.581, 5.987], [3.184, 10.581, 5.769], [0.428, 1.828, 10.082], [8.769, 4.033, 10.312], [0.928, 1.989, 2.108], [10.243, 9.557, 1.306], [4.45, 1.431, 3.522], [2.783, 6.997, 1.7], [0.484, 10.293, 7.428], [10.201, 4.283, 1.901], [9.68, 2.744, 4.485], [1.977, 4.534, 0.168], [5.204, 7.856, 10.521], [5.307, 6.189, 6.006], [3.122, 5.99, 8.97], [2.814, 3.224, 8.333], [4.266, 4.333, 3.33], [5.793, 6.658, 3.279], [2.158, 9.09, 10.227], [0.31, 2.267, 7.373], [8.318, 3.034, 7.57], [9.356, 9.502, 9.478], [0.006, 6.614, 0.004], [8.482, 5.585, 6.311], [8.889, 8.287, 6.724]], "Zn": [[10.125, 8.55, 4.727], [9.523, 7.984, 2.14], [10.05, 2.592, 0.776], [9.987, 6.595, 6.967], [5.852, 5.072, 4.455], [8.603, 4.814, 8.41], [2.746, 0.636, 4.082], [1.786, 2.587, 0.484], [3.714, 6.231, 7.102], [9.149, 5.493, 0.72], [8.747, 10.711, 0.354], [5.812, 1.927, 4.853], [1.187, 5.576, 9.507], [0.078, 0.199, 2.52], [2.155, 8.411, 2.932], [6.689, 6.56, 10.523], [8.415, 3.744, 5.728], [4.1, 2.17, 7.542], [2.877, 10.034, 0.881], [2.909, 3.66, 4.536], [9.753, 2.384, 8.863], [3.482, 7.83, 9.553], [4.602, 2.82, 2.148], [1.314, 3.922, 7.254], [8.12, 2.269, 3.142], [4.395, 1.157, 10.032]]}}, "structure_relaxed_by_dft": {"cubic_cell_side_angstrom": 10.768, "positions_angstrom": {"Ga": [[5.944, 9.489, 10.471], [0.339, 3.173, 3.388], [9.439, 9.715, 7.681]], "In": [[1.083, 5.709, 1.656], [1.907, 9.087, 6.32], [4.617, 10.028, 7.256], [3.892, 4.184, 9.84], [7.015, 7.012, 6.891], [6.973, 3.004, 10.68], [7.11, 1.316, 7.992], [4.496, 5.944, 1.85], [5.874, 0.212, 2.405], [0.149, 8.641, 10.33], [1.55, 6.281, 4.73], [10.55, 1.174, 5.709], [7.433, 9.804, 5.041]], "Mg": [[1.429, 0.959, 8.519], [4.914, 7.879, 4.683], [6.915, 8.075, 2.49]], "O": [[0.017, 10.318, 4.471], [6.063, 10.313, 8.832], [3.347, 0.515, 8.519], [8.011, 6.941, 1.212], [0.385, 7.299, 3.114], [3.715, 2.504, 0.449], [6.456, 2.258, 1.736], [5.528, 4.926, 0.295], [6.035, 8.787, 6.215], [2.931, 7.835, 4.637], [4.657, 10.572, 0.624], [7.413, 6.253, 8.759], [2.131, 10.249, 2.563], [5.494, 1.277, 6.616], [7.143, 9.69, 1.091], [1.61, 2.225, 4.744], [8.431, 8.434, 3.761], [3.443, 8.232, 7.543], [7.192, 0.783, 4.044], [10.706, 5.151, 8.053], [1.482, 4.661, 3.476], [5.572, 2.626, 9.157], [8.537, 0.248, 6.659], [9.14, 1.257, 1.833], [2.484, 4.95, 6.049], [8.196, 1.374, 9.815], [5.721, 9.274, 3.546], [6.902, 3.494, 4.481], [0.527, 7.541, 5.998], [3.172, 10.569, 5.761], [0.429, 1.76, 10.087], [8.762, 4.012, 10.305], [0.952, 1.978, 2.126], [10.237, 9.536, 1.291], [4.415, 1.451, 3.512], [2.78, 7.003, 1.655], [0.483, 10.205, 7.468], [10.169, 4.279, 1.914], [9.648, 2.739, 4.49], [1.958, 4.497, 0.166], [5.19, 7.812, 10.505], [5.286, 6.162, 5.981], [3.116, 5.97, 8.956], [2.814, 3.237, 8.295], [4.26, 4.352, 3.297], [5.782, 6.657, 3.259], [2.124, 9.087, 10.156], [0.319, 2.21, 7.385], [8.302, 3.035, 7.542], [9.249, 9.44, 9.465], [0.009, 6.597, 10.756], [8.455, 5.606, 6.198], [8.846, 8.275, 6.674]], "Zn": [[10.07, 8.505, 4.754], [9.507, 7.975, 2.144], [10.024, 2.598, 0.781], [9.948, 6.567, 6.954], [5.854, 5.066, 4.421], [8.607, 4.782, 8.402], [2.715, 0.65, 4.07], [1.802, 2.54, 0.493], [3.689, 6.208, 7.081], [9.119, 5.483, 0.741], [8.726, 10.69, 0.375], [5.778, 1.942, 4.836], [1.176, 5.542, 9.461], [0.091, 0.19, 2.524], [2.147, 8.396, 2.912], [6.695, 6.541, 10.474], [8.394, 3.752, 5.702], [4.056, 2.141, 7.489], [2.839, 10.03, 0.847], [2.922, 3.652, 4.518], [9.733, 2.34, 8.843], [3.459, 7.813, 9.529], [4.587, 2.834, 2.136], [1.305, 3.87, 7.207], [8.086, 2.271, 3.139], [4.424, 1.148, 9.988]]}}, "run_times": ["melt and quench on the learned potential PET-MAD-S 1.6 (with VASP's single points, to correct its pressure), 6 runs (98 to 100 atoms): 2,274 to 5,004 s each on 16 vCPUs (AMD EPYC, Intel Xeon).", "r²SCAN+rVV10 relaxation in VASP, 6 runs (98 to 100 atoms): 907 to 3,285 s each on 16 vCPUs (AMD EPYC, Intel Xeon).", "r²SCAN response to a field in VASP, 4 runs (98 to 100 atoms): 2,027 to 5,113 s each on 16 vCPUs (AMD EPYC).", "r²SCAN+rVV10 force constants in VASP, 4 runs (98 to 100 atoms): 1,663 to 2,110 s each on 16 vCPUs (AMD EPYC, Intel Xeon).", "r²SCAN+rVV10 elastic constants in VASP, 6 runs (98 to 100 atoms): 2,678 to 4,268 s each on 16 vCPUs (AMD EPYC, Intel Xeon).", "HSE06 levels in VASP, 4 runs (98 to 100 atoms): 226 to 585 s each on 16 vCPUs (AMD EPYC, Intel Xeon).", "r²SCAN optical spectrum in VASP, 4 runs (98 to 100 atoms): 1,125 to 3,265 s each on 16 vCPUs (AMD EPYC, Intel Xeon)."]}